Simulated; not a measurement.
{"series": "F–H pairs in conductors", "what_changes": "the host", "about": "These values are gathered from the members' own records, and the series may have further members that aren't given here. A pair of members is compared in the methods that have both. The methods disagree on it if two put it in opposite orders, each by more than any stated margin, and it's otherwise too close to tell if one is within that margin. Signs are counted likewise. A percentage is null where the mean size is within the margin. Agreement between methods doesn't show that they're right.", "quantities": [{"quantity": "the greatest binding energy among the forms calculated, positive where the two attract, in eV", "methods_and_checks": [{"for": ["Al, with F (off-centre in a vacancy of Al) and H (between the sites)"], "about": "Plane-wave PAW DFT in VASP 6.6.1, at 0 K and with no zero-point energy, in one periodic supercell of the ideal crystal. The learned potential PET-MAD proposed starts, and r²SCAN relaxed them. PBEsol and RPBE are single points on those structures, scaled to each one's own volume, and might themselves prefer others. r²SCAN is corrected to a denser k-mesh, on which the other two ran self-consistently. All three share r²SCAN's correction for elastic images. Against five measured pairs of substitutional metals in Cu and Ag, r²SCAN's mean error is 0.03 eV (29%), and it missed our mark on their differences, so close members may be out of order. It binds six measured pairs with interstitial guests in Nb and Ta 8 to 80% too weakly, which met our mark for two interstitials, and missed it for an interstitial with a substitutional guest. Compounds haven't been checked. In three tests in Al and Cu, a larger cell moved r²SCAN's values by 0.001 to 0.08 eV (2 to 60%)."}, {"for": ["Cu, with F (in place of Cu) and H (between the sites)", "Mo, with F (off-centre in a vacancy of Mo) and H (between the sites)", "Ru, with F (off-centre in a vacancy of Ru) and H (between the sites)"], "about": "Plane-wave PAW DFT in VASP 6.6.1, at 0 K and with no zero-point energy, in one periodic supercell of the ideal crystal. The learned potential PET-MAD proposed starts, and r²SCAN relaxed them. PBEsol and RPBE are single points on those structures, scaled to each one's own volume, and might themselves prefer others. All three share r²SCAN's corrections for a denser k-mesh and for elastic images. Against five measured pairs of substitutional metals in Cu and Ag, r²SCAN's mean error is 0.03 eV (29%), and it missed our mark on their differences, so close members may be out of order. It binds six measured pairs with interstitial guests in Nb and Ta 8 to 80% too weakly, which met our mark for two interstitials, and missed it for an interstitial with a substitutional guest. Compounds haven't been checked. In three tests in Al and Cu, a larger cell moved r²SCAN's values by 0.001 to 0.08 eV (2 to 60%)."}], "members": [{"member": "Al, with F (off-centre in a vacancy of Al) and H (between the sites)", "note": "r²SCAN's are 2.56 Å apart. Its own record lists doubts.", "r²SCAN": 0.468, "PBEsol": 0.378, "RPBE": 0.387}, {"member": "Cu, with F (in place of Cu) and H (between the sites)", "note": "r²SCAN's are 2.40 Å apart.", "r²SCAN": 0.298, "PBEsol": 0.241, "RPBE": 0.236}, {"member": "Mo, with F (off-centre in a vacancy of Mo) and H (between the sites)", "note": "r²SCAN's are 2.37 Å apart. Its own record lists doubts.", "r²SCAN": 0.987, "PBEsol": 0.994, "RPBE": 0.904}, {"member": "Ru, with F (off-centre in a vacancy of Ru) and H (between the sites)", "note": "r²SCAN's are 2.23 Å apart. Its own record lists doubts.", "r²SCAN": 0.48, "PBEsol": 0.465, "RPBE": 0.417}], "agreement": {"margin": 0.02, "all methods": {"on_each_member's_sign": {"agree": 4, "disagree": 0}, "on_each_pair's_order": {"agree": 5, "disagree": 0, "too_close_to_tell": 1}}, "PBEsol against r²SCAN": {"on_each_member's_sign": {"agree": 4, "disagree": 0}, "on_each_pair's_order": {"agree": 5, "disagree": 0, "too_close_to_tell": 1}, "mean_difference": -0.0387, "mean_absolute_difference_as_percent_of_the_mean_size": 7.6, "mean_absolute_difference_in_changes_between_members_as_percent_of_their_mean_size": 16.0}, "RPBE against r²SCAN": {"on_each_member's_sign": {"agree": 4, "disagree": 0}, "on_each_pair's_order": {"agree": 5, "disagree": 0, "too_close_to_tell": 1}, "mean_difference": -0.0722, "mean_absolute_difference_as_percent_of_the_mean_size": 12.9, "mean_absolute_difference_in_changes_between_members_as_percent_of_their_mean_size": 3.9}}}, {"quantity": "the binding energy of the closest form calculated (r²SCAN's lowest of any within 0.15 Å of the least distance), positive where the two attract, in eV", "methods_and_checks": [{"for": ["Al, with F (off-centre in a vacancy of Al) and H (between the sites)"], "about": "Plane-wave PAW DFT in VASP 6.6.1, at 0 K and with no zero-point energy, in one periodic supercell of the ideal crystal. The learned potential PET-MAD proposed starts, and r²SCAN relaxed them. PBEsol and RPBE are single points on those structures, scaled to each one's own volume, and might themselves prefer others. r²SCAN is corrected to a denser k-mesh, on which the other two ran self-consistently. All three share r²SCAN's correction for elastic images. Against five measured pairs of substitutional metals in Cu and Ag, r²SCAN's mean error is 0.03 eV (29%), and it missed our mark on their differences, so close members may be out of order. It binds six measured pairs with interstitial guests in Nb and Ta 8 to 80% too weakly, which met our mark for two interstitials, and missed it for an interstitial with a substitutional guest. Compounds haven't been checked. In three tests in Al and Cu, a larger cell moved r²SCAN's values by 0.001 to 0.08 eV (2 to 60%)."}, {"for": ["Cu, with F (in place of Cu) and H (between the sites)", "Mo, with F (off-centre in a vacancy of Mo) and H (between the sites)", "Ru, with F (off-centre in a vacancy of Ru) and H (between the sites)"], "about": "Plane-wave PAW DFT in VASP 6.6.1, at 0 K and with no zero-point energy, in one periodic supercell of the ideal crystal. The learned potential PET-MAD proposed starts, and r²SCAN relaxed them. PBEsol and RPBE are single points on those structures, scaled to each one's own volume, and might themselves prefer others. All three share r²SCAN's corrections for a denser k-mesh and for elastic images. Against five measured pairs of substitutional metals in Cu and Ag, r²SCAN's mean error is 0.03 eV (29%), and it missed our mark on their differences, so close members may be out of order. It binds six measured pairs with interstitial guests in Nb and Ta 8 to 80% too weakly, which met our mark for two interstitials, and missed it for an interstitial with a substitutional guest. Compounds haven't been checked. In three tests in Al and Cu, a larger cell moved r²SCAN's values by 0.001 to 0.08 eV (2 to 60%)."}], "members": [{"member": "Al, with F (off-centre in a vacancy of Al) and H (between the sites)", "note": "r²SCAN's are 2.15 Å apart. Its own record lists doubts.", "r²SCAN": 0.376, "PBEsol": 0.267, "RPBE": 0.29}, {"member": "Cu, with F (in place of Cu) and H (between the sites)", "note": "r²SCAN's are 2.09 Å apart.", "r²SCAN": 0.114, "PBEsol": 0.029, "RPBE": 0.07}, {"member": "Mo, with F (off-centre in a vacancy of Mo) and H (between the sites)", "note": "r²SCAN's are 2.13 Å apart. Its own record lists doubts.", "r²SCAN": 0.925, "PBEsol": 0.917, "RPBE": 0.848}, {"member": "Ru, with F (off-centre in a vacancy of Ru) and H (between the sites)", "note": "r²SCAN's are 2.05 Å apart. Its own record lists doubts.", "r²SCAN": 0.468, "PBEsol": 0.433, "RPBE": 0.402}], "agreement": {"margin": 0.02, "all methods": {"on_each_member's_sign": {"agree": 4, "disagree": 0}, "on_each_pair's_order": {"agree": 6, "disagree": 0}}, "PBEsol against r²SCAN": {"on_each_member's_sign": {"agree": 4, "disagree": 0}, "on_each_pair's_order": {"agree": 6, "disagree": 0}, "mean_difference": -0.0593, "mean_absolute_difference_as_percent_of_the_mean_size": 12.6, "mean_absolute_difference_in_changes_between_members_as_percent_of_their_mean_size": 14.0}, "RPBE against r²SCAN": {"on_each_member's_sign": {"agree": 4, "disagree": 0}, "on_each_pair's_order": {"agree": 6, "disagree": 0}, "mean_difference": -0.0683, "mean_absolute_difference_as_percent_of_the_mean_size": 14.5, "mean_absolute_difference_in_changes_between_members_as_percent_of_their_mean_size": 5.4}}}]}